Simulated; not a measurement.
{"formula": "LiZnP", "space_group": "F-43m", "property": "Pockels effect", "method": {"name": "r²SCAN perturbation theory for χ⁽²⁾, the Raman tensors, the Born charges and the vibrations at Γ, in a clamped cell at 0 K and at low optical frequency", "program": "The DFT code, with our own scripts for combining those by Veithen, Gonze and Ghosez's formula", "known_error": "In our tests on ten bulk crystals with gaps over 1.5 eV in r²SCAN, a main entry was typically 16% from the measured one and 0.6 to 1.3 times it, but three or four times off against films of AlN and GaN, and other entries were rougher."}, "notes": ["r is in Voigt's notation, with x, y and z along a, b and c. Symmetry gives the entries that aren't listed, and all change sign in the inverted crystal.", "Each largest value is over all polarisations of the light and directions of the field. The field's sense, which isn't given, is the one that makes r positive, and its parts' signs follow that.", "A field E changes the refractive index n by −n³rE/2.", "A direction in square brackets is a lattice vector's.", "The remaining notes are on the crystal's structure and ground state.", "The gap in r²SCAN is typically 20 to 30% too narrow, by our tests."], "caution": "The crystal's structure or ground state is in some doubt; see the notes after the results.", "structure": {"cell": {"a": 5.705}, "sites": [["Li", "4a", 0, 0, 0], ["Zn", "4b", 0.5, 0.5, 0.5], ["P", "4c", 0.25, 0.25, 0.25]], "relaxed_in": "r²SCAN", "starting_structure": "a measured one from the Crystallography Open Database"}, "values": {"largest_r_pm_per_V": 4.35, "largest_n3r_pm_per_V": 113, "largest_n3r_over_the_permittivity_along_the_field_pm_per_V": 7.98, "of_the_largest_r": {"light_polarised": "along [111]", "field": "along [111]", "electrons_part_pm_per_V": 2.95, "ions_part_pm_per_V": 1.4, "clamped_permittivity_along_the_field": 14.2, "vibrations_that_give_most": [{"frequency_cm-1": 377, "part_pm_per_V": 0.72, "kinetic_energy": "85% on Li and 14% on P"}, {"frequency_cm-1": 233, "part_pm_per_V": 0.68, "kinetic_energy": "56% on P and 37% on Zn"}]}, "r_pm_per_V": {"r41": 3.77}, "electrons_parts_pm_per_V": {"r41": 2.55}, "ions_parts_pm_per_V": {"r41": 1.21}, "refractive_index": 2.961}, "ground_state": {"method": "r²SCAN", "program": "dft", "energy_above_hull_meV_per_atom": 0, "magnetic_order": "none"}, "notes_on_the_results": {"notes": ["The electrons' response keeps r²SCAN's own gap, which is about 1.6 eV on its k-mesh, though a mesh can miss the band edges. The cell is clamped, as above its acoustic resonances, so the part that a piezoelectric strain adds is left out.", "The product n³r is largest for about the same light and field as r.", "The ratio of n³r to the clamped permittivity along the field is largest for about the same light and field as r.", "The remaining notes are on the crystal's structure and ground state.", "Learned potentials relaxed some other structures of this formula and put them higher, and DFT didn't calculate them, so one may still be lower."]}, "run_times": {"this_property": ["r²SCAN DFPT Raman tensors and χ⁽²⁾ with their ground state (3 atoms, 6×6×6 k-mesh, 9×9×9 k-mesh for the density and further k-points of its own for the field's response): 38 s on 16 vCPUs (Intel Xeon).", "r²SCAN DFPT Γ-point phonons, permittivity and Born charges with their ground state (3 atoms, 7×7×7 k-mesh, further k-points of its own for the field's response): 7 s on 4 vCPUs (AMD EPYC 9R45).", "Together these used 11 vCPU-minutes."]}}